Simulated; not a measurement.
{"formula": "Ce2PdCuSb4", "space_group": "P-4m2", "property": "relaxed structure and formation energy", "method": {"name": "r²SCAN+rVV10", "program": "dft", "known_error": "On compounds with a large volume per atom in our tests, it missed measured formation enthalpies by 0.06 eV per atom and volumes by 1.7% on average. Its competing phases and elements may have used any of our builds. Put on one zero, their energies agreed within 0.13 meV per atom in nine of ten, but about one magnetic run in fifty ended in another state."}, "notes": ["A learned potential took the relaxation's first steps, and DFT finished it. No distortion of lower symmetry was looked for, except any that an order of spins or orbitals brings, so the crystal may be unstable against one.", "The values with spin–orbit coupling rest on a further run, with no atom moved and the spins started along c. All the others leave it out.", "The hull is built from a list of measured and predicted phases of these elements, in the same method. Most of those were relaxed by a learned potential and then loosely by DFT, which in a few left the potential's cell as it was.", "In our tests the cohesive energies of 22 transition metals missed by 0.4 eV per atom on average, and a compound carries its elements' errors in proportion.", "The states at the Fermi level are averaged over about 0.1 eV.", "A label such as Sb1 counts that element's sites, in the structure's order.", "Our list of phases has no other structure of this formula, so none was compared.", "r²SCAN leaves the 4f electron of trivalent Ce at the Fermi level, which can make an insulator a metal. A partly filled 4f shell has several states in r²SCAN, and a calculation can end in one that is up to 0.1 eV per atom above the lowest.", "r²SCAN+rVV10 can give a metal moments that are too large, or that the real one lacks, and can choose the wrong order.", "The moment on Ce is the spin alone, without the orbital moment, which opposes the spin and is usually larger."], "structure": {"cell": {"a": 4.376, "c": 10.022}, "sites": [["Ce", "2g", 0, 0.5, 0.2482], ["Pd", "1a", 0, 0, 0], ["Cu", "1b", 0.5, 0.5, 0], ["Sb", "1c", 0.5, 0.5, 0.5], ["Sb", "1d", 0, 0, 0.5], ["Sb", "2g", 0, 0.5, 0.8456]], "relaxed_in": "r²SCAN+rVV10", "before_relaxation": {"source": "a calculated one from the Open Quantum Materials Database", "space_group": "P-4m2", "cell": {"a": 4.452, "c": 10.23}, "sites": [["Ce", "2g", 0, 0.5, 0.2485], ["Pd", "1a", 0, 0, 0], ["Cu", "1b", 0.5, 0.5, 0], ["Sb", "1c", 0.5, 0.5, 0.5], ["Sb", "1d", 0, 0, 0.5], ["Sb", "2g", 0, 0.5, 0.8501]]}}, "values": {"formation_energy_eV_per_atom": -0.855, "energy_above_hull_meV_per_atom": 0, "cohesive_energy_eV_per_atom": 4.41, "band_gap_eV": 0.0, "states_at_fermi_level_per_eV_per_atom": 0.68, "unenhanced_sommerfeld_coefficient_mJ_per_K2_per_mol_of_atoms": 1.59, "density_g_per_cm3": 8.11, "volume_Å3_per_atom": 23.99, "magnetic_order": "antiferromagnetic", "kind_of_order_is_decided_in_this_method": true, "net_moment_μB_per_formula_unit": 0.0, "formation_energy_with_spin_orbit_eV_per_atom": -0.856, "band_gap_with_spin_orbit_eV": 0.0, "states_at_fermi_level_with_spin_orbit_per_eV_per_atom": 0.67, "dimensions_of_bonding": 3, "is_polar": false, "nearest_neighbours_Å": {"Cu–Sb": 2.68, "Pd–Sb": 2.68, "Sb–Sb": 3.09, "Ce–Sb": 3.23}, "neighbours": {"Ce": "8 Sb (4 at 3.23 and 4 at 3.34 Å), 2 Pd at 3.31 Å and 2 Cu at 3.31 Å [distorted cuboctahedron]", "Pd": "4 Sb at 2.68 Å, 4 Cu at 3.09 Å and 4 Ce at 3.31 Å", "Cu": "4 Sb at 2.68 Å, 4 Pd at 3.09 Å and 4 Ce at 3.31 Å", "Sb1": "4 Sb at 3.09 Å and 4 Ce at 3.34 Å", "Sb2": "4 Sb at 3.09 Å and 4 Ce at 3.34 Å", "Sb3": "2 Pd at 2.68 Å, 2 Cu at 2.68 Å and 4 Ce at 3.23 Å"}, "lowest_mixture_of_other_formulas": [{"formula": "CeCuSb2", "space_group": "P4/nmm", "share_of_atoms": 0.5, "formation_energy_eV_per_atom": -0.772, "structure_is_from": "the Materials Project"}, {"formula": "CePdSb2", "space_group": "P4/nmm", "share_of_atoms": 0.5, "formation_energy_eV_per_atom": -0.929, "structure_is_from": "the Materials Project"}], "energy_above_that_mixture_meV_per_atom": -5}, "notes_on_the_results": {"notes": ["The formation energy is relative to fcc Ce, fcc Pd (ferromagnetic in r²SCAN+rVV10, unlike the real metal; the moments lower that metal by about 10 meV per Pd atom), fcc Cu and rhombohedral Sb.", "The relaxed crystal is itself among the listed phases, one from OQMD."]}, "run_times": {"relaxation_and_ground_state": ["The learned potential PET-MAD, first guess at the structure, which DFT may not use (8 atoms): 17 s on 4 vCPUs (AMD EPYC).", "r²SCAN+rVV10 single point, 5 runs (8 atoms): from 15 s (64 k-points, spin-polarised) to 52 s (196 k-points, spin-polarised, light settings) on 4 vCPUs (Intel Xeon), summing to 3.1 min.", "r²SCAN+rVV10 single point, 8 runs (spin-polarised): from 10 s (16 atoms, 98 k-points, light settings) to 51 s (16 atoms, 96 k-points, light settings) on 16 vCPUs, summing to 3.9 min.", "r²SCAN+rVV10 relaxation, 4 runs (spin-polarised): from 31 s (8 atoms, 196 k-points, 6 steps) to 3.0 min (16 atoms, 240 k-points, 4 steps) on 16 vCPUs (Intel Xeon), summing to 6.1 min.", "r²SCAN+rVV10 single point with band energies (16 atoms, 240 k-points, bands at 138 k-points, spin-polarised): 3.9 min on 16 vCPUs (Intel Xeon).", "r²SCAN+rVV10 single point with density of states (16 atoms, 75 k-points, 600-point k-mesh for the density of states, spin-polarised): 99 s on 16 vCPUs (Intel Xeon).", "r²SCAN+rVV10+SOC single point with density of states (16 atoms, 75 k-points, 600-point k-mesh for the density of states): 4.5 min on 16 vCPUs (Intel Xeon).", "Together these used 5.6 vCPU-hours."]}}